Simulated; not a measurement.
{"formula": "C4H16Cd2O15S", "space_group": "C2/c", "property": "orbital make-up of the electronic states", "method": {"name": "r²SCAN+rVV10, with Löwdin's projections of the states", "program": "our DFT code", "known_error": "In our tests on 61 crystals, our DFT code and VASP agreed within 0.05 eV on a centre and 1 point on a share nine times in ten, but another choice of orbitals often changes a share by 10 to 60% of itself, and typically moves a centre by 0.1 eV, or by 0.3 for an early metal's d and 0.7 for a metal's p."}, "notes": ["Our DFT code projects the states on free atoms' orbitals, made orthogonal by Löwdin's method, and our own script averages over energy, so counts and shares are approximate.", "A shell's centre is the mean energy of the middle 80% of its filled states, over all its element's atoms, and its marks are the means around their 10% and 90% points. Its count includes its share of the bonds, so a formally empty shell has one too.", "What a shell has below the lowest energy that is counted, as in the 2s bands of N, O and F, is left out, so its count can be short.", "In our tests against measurement (in arXiv:1505.05245 and arXiv:2007.11150), r²SCAN put the d states of Zn and Cd 1.6 to 3.2 eV too high.", "Energies are from the valence-band top, and states are counted down to −12 eV, or −17 for Cd 4d. A shell may have gaps between its marks, so its centre is a mean and needn't be a level. Weight in a distant band can pull a mark far out, and the centre too.", "The shares of the highest filled and the lowest empty state are means over any states that are degenerate with them. Those within 0.3 eV can differ, since a flatter band nearby can outweigh that state.", "The remaining notes are on the crystal's structure and ground state.", "The gap in r²SCAN+rVV10 is typically 20 to 30% too narrow, by our tests."], "caution": "Some of these results are doubtful; see the notes after them.", "structure": {"cell": {"a": 12.927, "b": 8.439, "c": 13.576, "beta": 106.58}, "sites": [["Cd", "8f", 0.2252, 0.1163, 0.1712], ["H", "8f", 0.053, 0.3471, 0.2373], ["H", "8f", 0.0406, 0.2033, 0.5069], ["H", "8f", 0.0656, 0.4416, 0.8354], ["H", "8f", 0.078, 0.2554, 0.8496], ["H", "8f", 0.1128, -0.009, 0.4512], ["H", "8f", 0.1573, 0.272, 0.4773], ["H", "8f", 0.1354, 0.3392, 0.0013], ["H", "8f", 0.1526, 0.4298, 0.1053], ["C", "8f", 0.1285, 0.1913, 0.5272], ["C", "8f", 0.1752, 0.2452, 0.6368], ["O", "4e", 0, 0.4206, 0.25], ["O", "8f", 0.023, 0.077, 0.8428], ["O", "8f", 0.0939, 0.1278, 0.2545], ["O", "8f", 0.1149, 0.3574, 0.8722], ["O", "8f", 0.1602, 0.0327, 0.5163], ["O", "8f", 0.143, 0.3233, 0.0748], ["O", "8f", 0.1583, 0.3858, 0.6592], ["O", "8f", 0.2305, 0.1504, 0.7031], ["S", "4e", 0, 0.0249, 0.25]], "relaxed_in": "r²SCAN+rVV10", "starting_structure": "a measured one from the Crystallography Open Database"}, "values": {"filled_shells": {"Cd 4d": {"electrons_per_atom": 10.0, "centre_eV": -5.61, "lower_mark_eV": -6.7, "upper_mark_eV": -3.6}, "H 1s": {"electrons_per_atom": 0.4, "centre_eV": -6.0, "lower_mark_eV": -7.8, "upper_mark_eV": -1.7}, "C 2p": {"electrons_per_atom": 2.2, "centre_eV": -5.02, "lower_mark_eV": -7.2, "upper_mark_eV": -1.5}, "O 2p": {"electrons_per_atom": 4.9, "centre_eV": -3.18, "lower_mark_eV": -7.2, "upper_mark_eV": -0.4}, "S 3p": {"electrons_per_atom": 1.2, "centre_eV": -5.92, "lower_mark_eV": -7.5, "upper_mark_eV": -3.6}}, "shares_within_0.3_eV_of_the_valence_band_top_percent": {"O 2p": 90, "Cd 4d": 4, "C 2p": 3, "H 1s": 1, "the rest": 2}, "shares_within_0.3_eV_of_the_conduction_band_bottom_percent": {"H 1s": 22, "O 2p": 8, "C 2p": 6, "the rest": 64}, "shares_of_the_highest_filled_state_percent": {"O 2p": 89, "Cd 4d": 4, "C 2p": 3, "H 1s": 1, "the rest": 2}, "shares_of_the_lowest_empty_state_percent": {"H 1s": 23, "O 2p": 5, "C 2p": 3, "the rest": 69}}, "ground_state": {"method": "r²SCAN+rVV10", "program": "our DFT code", "energy_above_hull_meV_per_atom": 72, "magnetic_order": "none"}, "notes_on_the_results": {"notes": ["The rest of the states lies in shells that aren't named, such as most elements' outer s, or in no orbital, as between the atoms. At the conduction-band bottom it is so large that the named shells are a poor description. Most metals' empty p shells aren't projected on, so their neighbours' counts and shares take in part of that weight.", "The remaining notes are on the crystal's structure and ground state.", "The crystal's relaxation moved far from the starting structure.", "Its volume ends 7% smaller than in the measured structure from which it began. The calculation leaves out thermal and zero-point expansion."]}, "run_times": {"this_property": ["Our DFT code, r²SCAN+rVV10 single point with density of states (76 atoms, 48 k-points, 320-point k-mesh for the density of states): 2.5 min on 16 vCPUs (AMD EPYC)."]}}